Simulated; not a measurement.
{"formula": "LaCuS2", "space_group": "P2_1/c", "property": "orbital make-up of the electronic states", "method": {"name": "r²SCAN, with Löwdin's projections of the states", "program": "our DFT code", "known_error": "In our tests on 61 crystals, our DFT code and VASP agreed within 0.05 eV on a centre and 1 point on a share nine times in ten, but another choice of orbitals often changes a share by 10 to 60% of itself, and typically moves a centre by 0.1 eV, or by 0.3 for an early metal's d and 0.7 for a metal's p."}, "notes": ["Our DFT code projects the states on free atoms' orbitals, made orthogonal by Löwdin's method, and our own script averages over energy, so counts and shares are approximate.", "A shell's centre is the mean energy of the middle 80% of its filled states, over all its element's atoms, and its marks are the means around their 10% and 90% points. Its count includes its share of the bonds, so a formally empty shell has one too.", "Energies are from the valence-band top, and states are counted down to −12 eV, or −17 for La 5d and S 3p. A shell may have gaps between its marks, so its centre is a mean and needn't be a level. Weight in a distant band can pull a mark far out, and the centre too.", "The shares of the highest filled and the lowest empty state are means over any states that are degenerate with them. Those within 0.3 eV can differ, since a flatter band nearby can outweigh that state.", "The rest of the states lies in shells that aren't named, such as most elements' outer s, or in no orbital, as between the atoms. Most metals' empty p shells aren't projected on, so their neighbours' counts and shares take in part of that weight.", "The d shell of La is wide enough to take in part of the neighbours' states, so its weight in the filled states can be too high.", "The f shell of La is empty in the free atom, so its count is mixed in from other states, and its weight in the filled states depends much on the projection.", "r²SCAN puts the empty f levels of La too low, so their share of the lowest empty states can be too high.", "The remaining notes are on the crystal's structure and ground state.", "r²SCAN puts Cu's and Ag's filled d levels too high, so such a compound's gap is typically 0.6 to 1.1 eV too narrow, and can close."], "structure": {"cell": {"a": 6.617, "b": 7.311, "c": 6.929, "beta": 98.06}, "sites": [["La", "4e", 0.1899, 0.0534, 0.3011], ["Cu", "4e", 0.4257, 0.6609, 0.4498], ["S", "4e", 0.0921, 0.726, 0.4984], ["S", "4e", 0.4155, 0.1173, 0.7249]], "relaxed_in": "r²SCAN", "starting_structure": "a measured one from the Crystallography Open Database"}, "values": {"filled_shells": {"La 5d": {"electrons_per_atom": 1.8, "centre_eV": null, "lower_mark_eV": null, "upper_mark_eV": -1.2}, "La 4f": {"electrons_per_atom": 0.2, "centre_eV": -1.91, "lower_mark_eV": -3.9, "upper_mark_eV": -0.6}, "Cu 3d": {"electrons_per_atom": 9.7, "centre_eV": -1.98, "lower_mark_eV": -3.7, "upper_mark_eV": -0.8}, "S 3p": {"electrons_per_atom": 4.8, "centre_eV": -3.11, "lower_mark_eV": -4.9, "upper_mark_eV": -0.9}}, "shares_within_0.3_eV_of_the_valence_band_top_percent": {"S 3p": 49, "Cu 3d": 41, "La 4f": 3, "La 5d": 3, "the rest": 3}, "shares_within_0.3_eV_of_the_conduction_band_bottom_percent": {"La 5d": 48, "La 4f": 10, "S 3p": 7, "Cu 3d": 5, "the rest": 29}, "shares_of_the_highest_filled_state_percent": {"S 3p": 57, "Cu 3d": 36, "La 4f": 3, "La 5d": 2, "the rest": 2}, "shares_of_the_lowest_empty_state_percent": {"La 5d": 50, "S 3p": 6, "Cu 3d": 5, "La 4f": 3, "the rest": 35}}, "ground_state": {"method": "r²SCAN", "program": "our DFT code", "energy_above_hull_meV_per_atom": 0, "magnetic_order": "none"}, "notes_on_the_results": {"notes": ["Part of La 5d lies far down, among the s bands, which pull its lower mark down to −12.2 eV, and can pull its centre too, which comes out at −4.06 eV, so neither is given as a value."]}, "run_times": {"this_property": ["Our DFT code, r²SCAN single point with density of states (16 atoms, 4×4×4 k-mesh, 576-point k-mesh for the density of states): 61 s on 16 vCPUs (Intel Xeon)."]}}